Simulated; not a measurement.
{"formula": "La2Zn3", "space_group": "Cmcm", "property": "Bader charges", "method": {"name": "r²SCAN, with Bader's analysis of the density", "program": "our DFT code", "known_error": "In our tests on over 100 crystals, our DFT code's and VASP's mean charges of an element differed by 0.01 e in the median, and by about 0.3 e at most, in perchlorates, where our DFT code's match a calculation with all the electrons."}, "notes": ["Sites are numbered by element in the order of the structure's list, and are given only where an element's atoms differ by 0.05 e or more.", "A Bader charge is not an oxidation state: in a salt it's usually smaller, and in an alloy it also counts how the atoms share the space.", "Our own script averages the atoms' charges, and gives any maximum of the density on a bond between two like atoms of a non-metal or metalloid to those atoms.", "Electrons between the atoms, as in an electride, count as an atom's unless the density has a maximum there."], "caution": "The crystal's structure or ground state is in some doubt; see the notes after the results.", "values": {"mean_charges_e": {"La": 1.16, "Zn": -0.78}, "charges_of_unlike_sites_e": {"La1": 1.34, "La2": 0.99, "Zn1": -0.69, "Zn2": -0.67, "Zn3": -0.97}, "mean_basin_volumes_Å3": {"La": 25.9, "Zn": 23.3}}, "structure": {"cell": {"a": 3.762, "b": 28.215, "c": 4.592}, "sites": [["La", "4c", 0, 0.0703, 0.25], ["La", "4c", 0, 0.7929, 0.25], ["Zn", "4c", 0, 0.3833, 0.25], ["Zn", "4c", 0, 0.4769, 0.25], ["Zn", "4c", 0, 0.6666, 0.25]], "relaxed_in": "r²SCAN", "starting_structure": "a calculated one from the Alexandria database"}, "ground_state": {"method": "r²SCAN", "program": "our DFT code", "energy_above_hull_meV_per_atom": 34, "magnetic_order": "ferromagnetic", "kind_of_order_is_decided_in_this_method": false}, "notes_on_the_results": {"notes": ["The remaining notes are on the crystal's structure and ground state.", "The magnetic order is undecided, since a rougher run with opposed spins, which are slight within the atomic spheres, ended near or below parallel spins and wasn't followed up. DFT often gives a metal weak moments that the real one lacks, so this one's may not be real."]}, "run_times": {"this_property": ["Our DFT code, r²SCAN single point with Bader charges (10 atoms, 495 k-points, spin-polarised): 1.7 min on 16 vCPUs (AMD EPYC)."]}}